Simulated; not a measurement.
{"formula": "Ag12ZnSn3", "space_group": "P4/mmm", "property": "Mössbauer parameters", "of": {"nucleus": "119Sn"}, "method": {"name": "r²SCAN", "program": "dft", "known_error": "In our tests its isomer shifts missed 27 measured ones by 0.12 mm/s on average, and its splittings were typically a quarter off, and too large for tin(II)."}, "notes": ["The parameters are for atoms at rest. Velocities are for the γ ray of 23.87 keV. The splitting has the sign of eQVzz, for the excited level's tabulated quadrupole moment Q of −132 mb (Stone, IAEA, INDC(NDS)-0833, 2021). A site's number counts its element's sites in the structure's order.", "The isomer shift is against CaSnO₃ or SnO₂, from the density at the nucleus by a straight line that is fitted to the measured shifts of 27 sites. How well it ranks similar crystals hasn't been tested.", "Spin–orbit coupling is left out, which can move the gradients at and beside Sn. In our tests it moved some heavy elements' by next to nothing, and Bi's in Bi₂Se₃ by over half.", "The remaining notes are on the crystal's structure and ground state.", "r²SCAN puts grey tin, the reference for Sn, about 0.1 eV per atom too far below white tin, the metal (against the real difference in Mehl et al., arXiv:2010.07168). So a metal's formation energy can be about 0.1 eV too high for each Sn atom, as our fit to measured intermetallics also finds, with a wide scatter. That changes its energy above the hull only where elemental Sn is a competing phase."], "caution": "Some of these results are doubtful; see the notes after them.", "structure": {"cell": {"a": 4.227, "c": 16.352}, "sites": [["Ag", "1a", 0, 0, 0], ["Ag", "1b", 0, 0, 0.5], ["Ag", "2g", 0, 0, 0.2421], ["Ag", "4i", 0, 0.5, 0.1145], ["Ag", "4i", 0, 0.5, 0.3707], ["Zn", "1c", 0.5, 0.5, 0], ["Sn", "1d", 0.5, 0.5, 0.5], ["Sn", "2h", 0.5, 0.5, 0.243]], "relaxed_in": "r²SCAN", "starting_structure": "a calculated one from the Alexandria database"}, "values": {"sites": {"Sn1": {"isomer_shift_mm_per_s": 2.15, "quadrupole_splitting_mm_per_s": -0.06}, "Sn2": {"isomer_shift_mm_per_s": 2.11, "quadrupole_splitting_mm_per_s": -0.06}}, "mean_isomer_shift_mm_per_s": 2.13}, "ground_state": {"method": "r²SCAN", "program": "dft", "energy_above_hull_meV_per_atom": 42, "magnetic_order": "none"}, "notes_on_the_results": {"notes": ["At Sn1, a coarser mesh of k-points changes the quadrupole splitting by 0.03 mm/s.", "So its gradient, in 10²¹ V/m², isn't given as a value: Vzz = +0.68 along c and η = 0.", "At Sn2, a coarser mesh of k-points changes the quadrupole splitting by 0.05 mm/s.", "So its gradient, in 10²¹ V/m², isn't given as a value: Vzz = +0.78 along c and η = 0.", "By Löwdin's projections, Sn1's valence shell holds 1.68 s and 3.19 p electrons, of which the p orbital along the axis of Vzz holds 1.05 electrons, and the two across it 1.07 each on average; Sn2's valence shell holds 1.68 s and 3.25 p electrons, of which the p orbital along the axis of Vzz holds 1.08 electrons, and the two across it 1.08 each on average. These counts move charge from anions to cations, so they compare only between sites with like neighbours, and to about 0.03 electron. In our tests an imbalance of under 0.2 electron followed the gradient poorly. In a few test crystals an s electron was worth about +3.6 mm/s of shift, and a p electron −0.4."]}, "run_times": {"this_property": ["r²SCAN single point with electric field gradients (16 atoms, 676 k-points): 53 s on 16 vCPUs (Intel Xeon).", "r²SCAN single point with electric field gradients (16 atoms, 288 k-points): 64 s on 4 vCPUs (Intel Xeon).", "r²SCAN single point (16 atoms, 726 k-points): 40 s on 16 vCPUs (Intel Xeon).", "Together these used 29 vCPU-minutes."]}}